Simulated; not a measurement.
{"formula": "Nb3AlB4", "space_group": "Pmmm", "property": "orbital make-up of the electronic states", "method": {"name": "r²SCAN, with Löwdin's projections of the states", "program": "our DFT code", "known_error": "In our tests on 61 crystals, our DFT code and VASP agreed within 0.05 eV on a centre and 1 point on a share nine times in ten, but another choice of orbitals often changes a share by 10 to 60% of itself, and typically moves a centre by 0.1 eV, or by 0.3 for an early metal's d and 0.7 for a metal's p."}, "notes": ["Our DFT code projects the states on free atoms' orbitals, made orthogonal by Löwdin's method, and our own script averages over energy, so counts and shares are approximate.", "A shell's centre is the mean energy of the middle 80% of its filled states, over all its element's atoms, and its marks are the means around their 10% and 90% points. Its count includes its share of the bonds, so a formally empty shell has one too.", "Energies are from the Fermi level, and states are counted down to −17 eV. A shell may have gaps between its marks, so its centre is a mean and needn't be a level. Weight in a distant band can pull a mark far out, and the centre too.", "Densities of states are of both spins, and are converged to about 5%, except beside narrow peaks and in dips. Those at the Fermi level are averaged over about 0.1 eV, so beside a steep edge they take in its tail.", "The rest of the states lies in shells that aren't named, such as most elements' outer s, or in no orbital, as between the atoms. Most metals' empty p shells aren't projected on, so their neighbours' counts and shares take in part of that weight."], "values": {"filled_shells": {"Nb 4d": {"electrons_per_atom": 4.2, "centre_eV": -3.34, "lower_mark_eV": -8.1, "upper_mark_eV": -0.4}, "Al 3p": {"electrons_per_atom": 2.0, "centre_eV": -3.8, "lower_mark_eV": -7.7, "upper_mark_eV": -1.7}, "B 2p": {"electrons_per_atom": 2.4, "centre_eV": -5.22, "lower_mark_eV": -9.5, "upper_mark_eV": -2.4}}, "states_at_the_fermi_level_per_eV_per_atom": 0.51, "mean_states_per_eV_per_atom_in_ranges_from_the_fermi_level": {"−1.5 to 0 eV": 0.33, "−0.3 to 0 eV": 0.53, "0 to 0.3 eV": 0.41, "0 to 1.5 eV": 0.3}, "shares_at_the_fermi_level_percent": {"Nb 4d": 79, "B 2p": 10, "Al 3p": 4, "the rest": 7}, "states_at_the_fermi_level_per_eV_per_atom_of_its_element": {"Nb 4d": 1.06, "Al 3p": 0.17, "B 2p": 0.1}}, "structure": {"cell": {"a": 3.112, "b": 3.299, "c": 8.56}, "sites": [["Nb", "1a", 0, 0, 0], ["Nb", "2s", 0.5, 0, 0.3051], ["Al", "1g", 0, 0.5, 0.5], ["B", "2r", 0, 0.5, 0.215], ["B", "2t", 0.5, 0.5, 0.1079]], "relaxed_in": "r²SCAN", "starting_structure": "a calculated one from the Open Quantum Materials Database"}, "ground_state": {"method": "r²SCAN", "program": "our DFT code", "energy_above_hull_meV_per_atom": 70, "magnetic_order": "none"}, "notes_on_the_results": {"notes": ["Within 1.5 eV of the Fermi level the density of states, per eV and atom and averaged over about 0.1 eV, is highest (0.54) at −0.20 eV. It stays above half of that from −0.78 to +0.42 eV. Within 1.5 eV of the Fermi level it is lowest (0.14) at −1.25 eV."]}, "run_times": {"this_property": ["Our DFT code, r²SCAN single point with density of states, 2 runs (8 atoms, 3,360-point k-mesh for the density of states, spin-polarised): 28 s (484 k-points) and 60 s (1,904 k-points) on 16 vCPUs (AMD EPYC)."]}}